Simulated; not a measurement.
{"formula": "Ag3AuSe2", "space_group": "I4_132", "property": "point defect", "of": {"defect": "Ba on Au's site"}, "method": {"name": "r²SCAN supercell at one k-point, searched from several starting structures in PBEsol, corrected for its size, and set against HSE06's band edges", "program": "VASP 6.6.1, with our DFT code for the band edges and the permittivity, and pydefect 0.10.1 for the correction"}, "notes": ["Only the nearest neighbours are listed, so longer bonds may be left out.", "The remaining notes are on the crystal's structure and ground state.", "r²SCAN puts Cu's and Ag's filled d levels too high, so such a compound's gap is typically 0.6 to 1.1 eV too narrow, and can close."], "caution": "Some of these results are doubtful; see the notes after them.", "structure": {"cell": {"a": 10.036}, "sites": [["Ag", "24f", 0.3708, 0, 0.25], ["Au", "8a", 0.125, 0.125, 0.125], ["Se", "16e", 0.2675, 0.2675, 0.2675]], "relaxed_in": "r²SCAN", "starting_structure": "a measured one from the Crystallography Open Database"}, "values": {"stable_charges": null, "transition_levels": null, "formation_energy_with_fermi_level_at_valence_band_top_eV": null, "formation_energy_with_fermi_level_in_mid_gap_eV": null}, "ground_state": {"method": "r²SCAN", "program": "our DFT code", "energy_above_hull_meV_per_atom": 0, "magnetic_order": "none"}, "notes_on_the_results": {"notes": ["Charges from +1 to −1 were calculated, in a supercell of 48 atoms whose images lie 10.0 Å apart. There, at one mean-value k-point, away from Γ, VASP relaxed ten defect structures with PBEsol, and then, with r²SCAN, the best at each charge that the defect held. A relaxation stops, often at its first step in the second functional, once it is predicted to gain under 4 meV more in the first or 8 meV in the second, and that gain is counted. One that runs out of steps may have up to 50 meV left. The size correction (after Kumagai and Oba) uses a static permittivity of 21, from our DFT code's perturbation theory with r²SCAN. That functional gives this crystal a direct gap of only 0.43 eV, so the permittivity is a rough one, from a coarse k-mesh that avoids the points of high symmetry.", "The band edges are HSE06's, by our DFT code, 0.9 eV apart. Aligned by the mean electrostatic potential, HSE06's valence-band top lies 0.37 eV below r²SCAN's, and its conduction-band bottom 0.12 eV above r²SCAN's, whose gap is 0.40 eV with the supercell's settings. These values leave out spin–orbit coupling, which widens the ground state's gap by 0.02 eV. Unless it is said below, a deep level stays put while those edges move, so its depth changes by that edge's shift.", "The defect's levels aren't settled, since at a charge of 0 and −1 the whole cell rearranged. Started from the same rearrangement, the perfect supercell gains nothing that matters in PBEsol, so the rearrangement is the defect's own, and reaches too far for this cell.", "The study goes on without counting those runs of the defect, so none of the numbers below is settled. That leaves no calculated state at a charge of 0 and −1, though one there may be stable. It may lie far lower, so any formation energy below may be far too high, and any charge beyond those that were calculated is a guess. As the Fermi level rises through the gap, the defect's charge goes from +1 to 0. (+1/0) isn't settled: at a charge of 0, a state that holds its electron may be missing. It isn't known whether the defect can turn negative.", "At a charge of +1, it has 4 Se at 3.17 Å, 2 Au at 3.32 Å and 4 Ag at 3.58 to 3.72 Å, where Au had 2 Se at 2.48 Å and 2 Ag at 3.04 Å, and lies 1.7 Å off the site, and 2 Ag atoms have moved 2.5 Å away from the defect's site.", "Formation energy, not settled: 1.70 eV with the Fermi level in mid-gap (1.26 eV at the valence-band top and 2.14 eV or less at the conduction-band bottom), under the conditions of growth that favour the defect most, with chemical potentials, counted from the elements at 0 K, of −4.52 eV for Ba and −0.10 eV for Au, in equilibrium with solid AgAu (structure by analogy), solid BaAg₈Se₅ (structure by analogy) and solid BaAg₂Se₂ (structure by analogy).", "At a charge of 0 and −1 at least one starting structure didn't settle, or rearranged the whole cell, and is left out. At a charge of −1 the extra electrons spread widely from each of the search's usual starting structures that settled in PBEsol, whose conduction band lies too low. So four distorted starting structures were relaxed again at a k-point where that band lies 0.91 eV higher. None gave a settled structure with those electrons localised in the gap. A DX centre isn't ruled out.", "These further numbers aren't settled. With a calculated band mass of 0.2 free-electron masses, a hydrogen-like model would bind the electron at a charge of 0 by under 0.01 eV.", "The remaining notes are on the crystal's structure and ground state.", "The ground state's band edges weren't searched for again with spin–orbit coupling, so its gap with that may be too wide."], "on_the_method": {"known_error": "Twenty donors' levels were 0.15 eV from measured ones on average, but the seven deeper than 0.1 eV were 0.4 off and the worst 1.4; formation energies were 0.5 eV off for Schottky and Frenkel pairs, nearly all in halides, and a like calculation of neutral oxygen vacancies was 0.8 eV off."}}, "run_times": {"this_property": ["Our DFT code, HSE06 single point, 2 runs (24 atoms, 3×3×3 k-mesh): 1.7 min each on 16 vCPUs (AMD EPYC).", "Our DFT code, r²SCAN single point with band energies (24 atoms, 32 k-points, bands at 4 k-points): 22 s on 4 vCPUs (AMD EPYC).", "Our DFT code, r²SCAN DFPT permittivity and Born charges with their ground state (24 atoms, 3×3×3 k-mesh): 12 min on 16 vCPUs (AMD EPYC).", "Our DFT code, r²SCAN DFPT Γ-point phonons with their ground state (24 atoms, 3×3×3 k-mesh): 35 min on 16 vCPUs (AMD EPYC).", "pydefect, finite-size charge corrections, 10 runs: 2 to 4 s each on 4 vCPUs, summing to 28 s.", "Its runs, timed or not, include those on the perfect crystal, and any on an element, but not those behind its hull of competing phases."]}}